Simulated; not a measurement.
{"formula": "Na2CdAcF8", "space_group": "Pmmm", "property": "magnetic ground state among collinear orders", "method": {"name": "r²SCAN", "program": "dft", "known_error": "On oxides and halides that come out as metals without a U in our tests, it told rightly whether a magnet has a net moment or is an antiferromagnet in 25 of 44, and gave moments to 32 of 38 that have no magnetic order."}, "notes": ["The moments are spins alone, and a site's is that within a sphere whose radius is about 0.4 of its atom's shortest bond.", "A label such as F1 counts that element's sites, in the structure's order.", "The values with spin–orbit coupling rest on a further run, with no atom moved and the spins started along c. All the others leave it out.", "r²SCAN can give a metal moments that are too large, or that the real one lacks, and can choose the wrong order."], "caution": "Some of these results are doubtful; see the notes after them.", "structure": {"cell": {"a": 4.149, "b": 5.402, "c": 7.789}, "sites": [["Na", "2q", 0, 0, 0.2373], ["Cd", "1f", 0.5, 0.5, 0], ["Ac", "1h", 0.5, 0.5, 0.5], ["F", "2m", 0, 0.2826, 0], ["F", "2n", 0, 0.2461, 0.5], ["F", "4v", 0.5, 0.2496, 0.2305]], "relaxed_in": "r²SCAN", "starting_structure": "a calculated one from the Alexandria database"}, "values": {"magnetic_order": "ferromagnetic", "kind_of_order_is_decided_in_this_method": true, "net_moment_μB_per_formula_unit": 1.0, "magnetisation_T": 0.067, "site_moments_μB": {"Cd": 0.05, "F1": 0.31, "F3": 0.09}, "spin_polarisation_at_fermi_level_percent": -100, "whole_band_gap_of_the_insulating_spin_eV": 6.07, "with_spin_orbit": {"sizes_of_spin_moments_μB": {"F": {"from": 0.0, "to": 0.3}}, "net_spin_moment_μB_per_formula_unit": 1.0}, "without_it_on_the_same_k_points": {"sizes_of_spin_moments_μB": {"F": {"from": 0.0, "to": 0.3}}, "net_spin_moment_μB_per_formula_unit": 1.0}, "list_of_orders": [{"order": "parallel spins", "energy_meV_per_magnetic_atom": 0}, {"order": "spins opposed in none of the F1–F1 pairs at 3.05 Å, all at 4.15 Å and none at 7.79 Å", "energy_meV_per_magnetic_atom": 11.0}, {"order": "spins opposed in none of the F1–F1 pairs at 3.05 Å, none at 4.15 Å and all at 7.79 Å", "energy_meV_per_magnetic_atom": 11.2}, {"order": "spins opposed in none of the F1–F1 pairs at 3.05 Å, all at 4.15 Å and all at 7.79 Å", "energy_meV_per_magnetic_atom": 12.2}]}, "ground_state": {"method": "r²SCAN", "program": "dft", "energy_above_hull_meV_per_atom": 85}, "notes_on_the_results": {"notes": ["By their coarse meshes of k-points, the list's energies can be several meV off.", "The polarisation is averaged over about 0.1 eV, and is negative since it favours the minority spin.", "This is the lowest state found from 17 collinear starts. The list's distances and energies, per magnetic atom, are from rougher runs with fewer k-points, on the structure relaxed from parallel spins. With the full k-points, and relaxed only where that promised a gain, the best other state lies 12.1 meV per magnetic atom higher. The list leaves out further states, from +38 up. The atoms that count as magnetic here are 1/4 of the F.", "The ground state's Fermi level lies about 0.4 eV below a gap of about 5.5 eV, with 1 hole between them for every 12 atoms. It is a half-metal, with its gap in the majority spin. The crystal's carriers and moments are those of holes in its anions' p bands. A functional without exact exchange spreads such holes too far, and so can a hybrid on the same symmetric structure. A real crystal would probably trap them, on single anions or in bonds between two, and not be a magnetic metal."]}}